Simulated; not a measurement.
{"material": "amorphous SiO₂/largely crystalline HfO₂ with an oxide layer of 50% Gd and 50% Tm", "family": "dipole layers between amorphous silica and largely crystalline hafnia", "design": {"dopant": "Tm", "codopant": "Gd", "share": 50}, "added_cations_1e14_per_cm2": {"Gd": 3.63, "Tm": 3.63}, "method": "Learned potentials made this structure. NEP89 quenched the two films, and PET-MAD relaxed them, and then, with every mass set to 25 u, melted the middle of the stack at 5000 K, held it at 3200 K for 4.5 ps, cooled it to 1400 K in 9 ps and then to 100 K, and relaxed it. r²SCAN in VASP at 420 eV (PAW, Γ point, dipole correction) then relaxed it for up to 12 steps, towards 0.12 eV/Å. Atoms tagged 0 stayed where the potentials put them, and those tagged 2 moved as one body. A threshold shift is the vacuum step of a blank, which is the same stack with a layer of HfO₂, less this stack's. The learned potential is poor for open 4f shells, so it melted Y in place of Gd, and only the DFT relaxation tells the two apart. There Gd is trivalent, with its 4f electrons held in the core, so their levels are left out of the gap. The learned potential is poor for open 4f shells, so it melted Lu in place of Tm, and only the DFT relaxation tells the two apart. There Tm is trivalent, with its 4f electrons held in the core, so their levels are left out of the gap. Our DFT code has no PAW file of Eu, Gd or Yb with 4f in the core, so VASP calculated these cells. The undoped ones are our DFT code's.", "check_against_measurements": "This method missed its check: for six elements, differences between mean shifts were 0.32 V off, where 0.25 was allowed and predicting no change gives 0.44. That supports a large change's direction, and not its size. The other quantities are unchecked. Measured with Gd alone, in other stacks: about −0.35 V from a cap of unknown dose, though +0.11 V without the gate's silicon overlayer (Caraveo-Frescas et al., Applied Physics Letters, 2012). No measured shift was compared for Tm.", "limits": "There is no silicon channel, gate metal or fixed charge, and the layer was put at the interface by hand. The potentials have no explicit long-range electrostatics. PET-MAD's energies favour large dipoles more than r²SCAN's do, so it probably exaggerates differences between layers. The slab's free faces can set its gap. The melt's height is fixed by an assumed volume for each oxide, which the added thickness mostly repeats.", "note": "This is one small glass. Its step scatters from glass to glass by 0.6 to 1.2 V, depending on the layer, so only the mean of many is a prediction. A state's shares are of its weight inside VASP's PAW spheres, and another division would give other shares.", "caution": "Some of these results are doubtful; see the notes after them.", "zero_of_the_shifts": "The blank only adds HfO₂ to HfO₂, which should shift nothing, yet its vacuum step lies 0.26 ± 0.05 V from that of the stack with no layer, for an unknown cause. So the zero of these shifts is unsure by about that much, and those from the blank were mostly more negative than the measured ones.", "threshold_shift_of_all_cells_V": {"mean": -0.281, "standard_error": 0.082, "cells": 128, "mean_from_the_stack_with_no_layer": -0.016}, "r2SCAN": {"vacuum_step_hafnia_less_silica_eV": 0.014, "slab_gap_eV": 4.011, "highest_filled_state_shares": {"O": 0.95, "Si": 0.0, "Hf": 0.05, "Tm": 0.0, "Gd": 0.0}, "lowest_empty_state_shares": {"O": 0.47, "Si": 0.29, "Hf": 0.02, "Tm": 0.1, "Gd": 0.11}, "threshold_shift_V": -1.021, "largest_force_left_eV_per_angstrom": 0.224, "dopants": {"Gd": {"effective_coordination_number": 5.05, "oxygen_bond_angstrom": 2.297, "share_of_its_oxygens_on_Si": 0.45, "share_of_its_oxygens_on_Hf": 0.55}, "Tm": {"effective_coordination_number": 4.41, "oxygen_bond_angstrom": 2.192, "share_of_its_oxygens_on_Si": 0.53, "share_of_its_oxygens_on_Hf": 0.41}}, "Si_O_Si_bridges": 42, "oxygens_on_one_Si": 12, "O_O_bonds": 0}, "structure_from_the_learned_potentials": {"cell_angstrom": [10.5, 10.5, 29.0], "elements": "O Si O Si O O O O O O Si O Si O O O O Si O Si O O O Si O O Si O O O O Si Si Si O O Si O Si O O O O O O O Si Si Si O Si O Si Si O Si O O O O Si O Si Si O O O O O O Si O O Hf O O Hf Hf Hf Hf O Hf O O Hf O Hf Hf Hf Hf O Hf O O O Hf O O Hf Hf O O O O O O O O O O O Hf Hf O O O O O Hf O Hf Hf O Hf Hf O O O Hf O O O O O O O Hf O O O O O O O O Tm O O Gd Tm O O O Tm Gd O Gd Gd O O O O Tm O", "tags": "01110011101001001010010001100110000011100011000111010000011110111111101121121222211212222111122112211222212212121121222121121112222112111112121111111111111111111111", "positions_angstrom": [[3.092, 1.121, 7.496], [9.044, 7.364, 11.424], [5.433, 6.099, 9.528], [6.26, 7.278, 10.291], [2.183, 6.984, 5.705], [3.866, 6.94, 7.745], [1.678, 2.435, 9.155], [10.271, 7.178, 10.389], [2.581, 0.862, 12.195], [9.058, 6.115, 8.414], [1.775, 10.261, 11.271], [5.565, 9.463, 7.338], [1.804, 0.98, 8.461], [0.583, 4.825, 9.357], [3.583, 2.873, 5.682], [0.832, 9.074, 6.343], [8.758, 0.67, 9.791], [8.568, 6.41, 6.904], [9.803, 2.895, 10.293], [7.041, 9.083, 7.899], [3.903, 4.361, 7.979], [9.427, 6.568, 12.803], [1.005, 6.893, 8.016], [4.42, 4.039, 6.465], [9.868, 6.897, 6.014], [5.264, 7.685, 11.581], [8.537, 7.888, 15.522], [9.535, 0.22, 5.335], [8.294, 2.97, 7.964], [6.614, 2.751, 13.15], [1.887, 10.394, 9.632], [8.001, 0.454, 5.868], [0.483, 0.132, 6.07], [3.167, 1.306, 5.891], [6.786, 10.088, 5.13], [8.024, 4.979, 6.281], [2.507, 5.174, 11.521], [6.271, 5.918, 13.198], [6.773, 1.776, 11.86], [7.524, 7.674, 7.145], [7.779, 2.079, 5.689], [0.487, 0.898, 7.517], [6.717, 8.616, 9.439], [5.642, 0.693, 11.618], [7.997, 10.326, 7.397], [5.934, 3.531, 6.671], [3.774, 6.914, 6.101], [8.484, 2.303, 9.503], [0.811, 3.418, 10.034], [2.442, 8.902, 11.711], [7.532, 3.424, 6.613], [3.904, 5.28, 12.318], [3.947, 5.738, 8.852], [5.308, 9.598, 5.74], [4.627, 8.132, 5.389], [0.841, 7.464, 6.492], [4.285, 0.281, 5.323], [7.661, 6.704, 10.888], [8.187, 0.856, 12.342], [8.783, 8.966, 11.514], [9.128, 0.024, 11.253], [4.343, 5.45, 5.637], [10.499, 6.274, 9.083], [4.885, 6.52, 12.795], [7.218, 2.6, 10.489], [1.367, 6.0, 12.269], [1.753, 3.676, 11.382], [2.869, 5.72, 10.035], [0.199, 0.24, 11.639], [1.712, 0.873, 5.258], [0.228, 5.702, 13.393], [8.308, 6.29, 15.322], [3.767, 3.19, 21.863], [3.069, 4.895, 18.426], [7.009, 4.928, 20.301], [8.968, 8.436, 23.818], [2.878, 8.662, 18.613], [10.265, 3.185, 23.446], [2.353, 8.437, 22.345], [5.017, 3.185, 23.448], [6.488, 10.185, 22.056], [2.777, 7.133, 15.458], [3.865, 8.196, 16.797], [9.017, 6.684, 21.86], [8.401, 8.77, 18.353], [8.967, 1.438, 23.818], [10.264, 6.684, 23.446], [10.266, 10.184, 23.447], [7.602, 1.435, 22.342], [6.133, 6.729, 19.79], [7.189, 8.528, 20.263], [0.469, 3.229, 19.857], [1.984, 8.342, 20.316], [9.017, 10.184, 21.861], [3.719, 8.438, 23.821], [0.297, 9.86, 16.059], [6.36, 1.442, 20.292], [3.718, 4.942, 23.822], [2.352, 4.938, 22.346], [8.482, 1.936, 17.462], [7.077, 1.341, 15.946], [0.909, 4.935, 23.868], [3.718, 1.438, 23.82], [8.968, 4.937, 23.819], [1.24, 6.687, 22.057], [4.081, 3.032, 18.821], [9.018, 3.186, 21.86], [6.161, 8.434, 23.866], [9.256, 3.542, 16.538], [6.49, 3.185, 22.057], [4.04, 10.455, 18.851], [5.016, 10.184, 23.447], [5.848, 3.305, 19.773], [1.926, 6.786, 18.31], [6.16, 1.435, 23.869], [6.462, 4.215, 15.599], [1.239, 3.186, 22.059], [1.239, 10.187, 22.058], [7.603, 4.935, 22.342], [1.952, 1.691, 20.113], [2.352, 1.437, 22.346], [0.582, 6.722, 19.911], [4.693, 8.167, 19.563], [7.602, 8.436, 22.343], [5.68, 10.031, 20.012], [9.844, 8.158, 19.483], [6.706, 10.061, 18.301], [3.767, 10.186, 21.862], [5.016, 6.684, 23.446], [6.488, 6.685, 22.056], [3.768, 6.688, 21.862], [10.128, 5.03, 19.437], [2.087, 4.905, 20.223], [0.91, 8.436, 23.87], [1.592, 3.285, 17.965], [7.021, 3.182, 18.182], [2.793, 1.476, 18.26], [1.65, 8.684, 15.226], [1.708, 10.2, 17.635], [0.91, 1.435, 23.87], [4.071, 1.362, 16.591], [6.16, 4.934, 23.868], [7.137, 8.737, 15.792], [9.263, 9.008, 14.544], [5.412, 10.489, 14.369], [7.664, 4.657, 13.949], [4.059, 7.42, 13.873], [2.406, 3.026, 14.565], [5.208, 2.471, 15.134], [7.616, 10.49, 14.471], [4.932, 5.403, 18.86], [10.18, 4.169, 13.605], [9.59, 2.121, 19.099], [1.161, 2.052, 13.33], [5.272, 9.96, 16.603], [7.324, 6.943, 18.179], [1.024, 4.031, 15.865], [4.3, 9.775, 12.594], [2.896, 5.267, 16.419], [9.561, 8.012, 16.802], [9.206, 10.491, 17.308], [0.94, 6.07, 14.801], [7.699, 5.022, 17.14], [0.252, 0.997, 14.948]]}, "structure_after_r2SCAN": {"cell_angstrom": [10.5, 10.5, 29.0], "elements": "O Si O Si O O O O O O Si O Si O O O O Si O Si O O O Si O O Si O O O O Si Si Si O O Si O Si O O O O O O O Si Si Si O Si O Si Si O Si O O O O Si O Si Si O O O O O O Si O O Hf O O Hf Hf Hf Hf O Hf O O Hf O Hf Hf Hf Hf O Hf O O O Hf O O Hf Hf O O O O O O O O O O O Hf Hf O O O O O Hf O Hf Hf O Hf Hf O O O Hf O O O O O O O Hf O O O O O O O O Tm O O Gd Tm O O O Tm Gd O Gd Gd O O O O Tm O", "tags": "01110011101001001010010001100110000011100011000111010000011110111111101121121222211212222111122112211222212212121121222121121112222112111112121111111111111111111111", "positions_angstrom": [[3.092, 1.121, 7.496], [9.001, 7.498, 11.36], [5.441, 6.095, 9.506], [6.247, 7.284, 10.276], [2.183, 6.984, 5.705], [3.866, 6.94, 7.745], [1.691, 2.458, 9.134], [10.239, 7.311, 10.33], [2.53, 0.964, 12.154], [9.058, 6.115, 8.414], [1.745, 10.305, 11.285], [5.565, 9.463, 7.338], [1.804, 0.98, 8.461], [0.586, 4.881, 9.382], [3.583, 2.873, 5.682], [0.832, 9.074, 6.343], [8.704, 0.761, 9.762], [8.568, 6.41, 6.904], [9.851, 2.922, 10.291], [7.041, 9.083, 7.899], [3.903, 4.361, 7.979], [9.422, 6.791, 12.762], [1.005, 6.893, 8.016], [4.42, 4.039, 6.465], [9.868, 6.897, 6.014], [5.255, 7.735, 11.539], [8.65, 8.198, 15.483], [9.535, 0.22, 5.335], [8.294, 2.97, 7.964], [6.696, 2.961, 13.184], [1.887, 10.408, 9.634], [8.001, 0.454, 5.868], [0.483, 0.132, 6.07], [3.167, 1.306, 5.891], [6.786, 10.088, 5.13], [8.024, 4.979, 6.281], [2.52, 5.257, 11.524], [6.272, 6.005, 13.199], [6.778, 1.993, 11.88], [7.524, 7.674, 7.145], [7.779, 2.079, 5.689], [0.487, 0.898, 7.517], [6.695, 8.627, 9.425], [5.591, 0.987, 11.569], [7.997, 10.326, 7.397], [5.934, 3.531, 6.671], [3.774, 6.914, 6.101], [8.49, 2.393, 9.521], [0.849, 3.462, 10.016], [2.436, 8.971, 11.749], [7.532, 3.424, 6.613], [3.895, 5.377, 12.351], [3.947, 5.738, 8.852], [5.308, 9.598, 5.74], [4.627, 8.132, 5.389], [0.841, 7.464, 6.492], [4.285, 0.281, 5.323], [7.661, 6.736, 10.854], [8.165, 1.003, 12.296], [8.67, 9.078, 11.414], [9.077, 0.125, 11.227], [4.343, 5.45, 5.637], [10.488, 6.319, 9.097], [4.891, 6.63, 12.803], [7.266, 2.792, 10.508], [1.35, 6.126, 12.152], [1.779, 3.751, 11.367], [2.884, 5.755, 10.028], [0.156, 0.275, 11.576], [1.712, 0.873, 5.258], [0.244, 5.973, 13.322], [8.408, 6.604, 15.354], [3.797, 3.723, 21.628], [3.044, 5.31, 18.275], [7.053, 5.444, 20.067], [8.998, 8.969, 23.582], [2.914, 9.125, 18.416], [10.294, 3.718, 23.21], [2.383, 8.971, 22.11], [5.046, 3.719, 23.212], [6.518, 10.719, 21.82], [2.779, 7.48, 15.422], [3.887, 8.606, 16.643], [9.047, 7.218, 21.624], [8.328, 9.228, 18.136], [8.997, 1.971, 23.582], [10.294, 7.218, 23.21], [10.296, 10.718, 23.211], [7.632, 1.969, 22.107], [6.101, 7.244, 19.65], [7.176, 9.044, 20.057], [0.419, 3.702, 19.673], [1.968, 8.815, 20.081], [9.046, 10.718, 21.625], [3.749, 8.972, 23.586], [0.344, 10.175, 15.951], [6.217, 1.976, 20.166], [3.748, 5.475, 23.586], [2.382, 5.472, 22.111], [8.357, 2.27, 17.379], [6.934, 1.748, 15.889], [0.939, 5.469, 23.632], [3.748, 1.972, 23.585], [8.998, 5.47, 23.583], [1.269, 7.221, 21.821], [4.069, 3.488, 18.577], [9.048, 3.719, 21.624], [6.191, 8.968, 23.63], [9.178, 3.816, 16.382], [6.52, 3.718, 21.822], [4.026, 10.944, 18.687], [5.046, 10.718, 23.211], [5.764, 3.846, 19.663], [1.927, 7.268, 18.047], [6.19, 1.968, 23.633], [6.514, 4.658, 15.708], [1.269, 3.719, 21.823], [1.269, 10.721, 21.822], [7.633, 5.469, 22.107], [1.942, 2.193, 19.935], [2.381, 1.97, 22.111], [0.565, 7.224, 19.656], [4.716, 8.695, 19.342], [7.632, 8.969, 22.107], [5.67, 10.564, 19.848], [9.807, 8.626, 19.264], [6.795, 10.704, 18.197], [3.797, 10.72, 21.627], [5.045, 7.218, 23.21], [6.518, 7.218, 21.82], [3.798, 7.222, 21.626], [10.103, 5.505, 19.067], [2.009, 5.418, 20.018], [0.94, 8.969, 23.634], [1.563, 3.71, 17.839], [7.004, 3.591, 18.156], [2.783, 1.924, 18.088], [1.694, 9.052, 15.068], [1.713, 10.648, 17.448], [0.94, 1.968, 23.634], [4.016, 1.758, 16.406], [6.19, 5.468, 23.632], [7.347, 9.101, 16.003], [9.239, 9.218, 14.354], [5.65, 10.498, 14.25], [7.788, 4.909, 14.072], [4.076, 7.559, 13.853], [2.319, 3.295, 14.48], [5.174, 3.06, 15.116], [7.792, 10.867, 14.522], [4.844, 5.852, 18.89], [10.189, 4.449, 13.586], [9.571, 2.543, 18.945], [1.137, 2.249, 13.237], [5.312, 10.406, 16.47], [7.294, 7.403, 18.067], [0.94, 4.37, 15.76], [4.368, 9.958, 12.566], [2.938, 5.583, 16.282], [9.74, 8.426, 16.694], [9.17, 10.912, 17.027], [0.962, 6.423, 14.692], [7.862, 5.42, 17.295], [0.07, 1.228, 14.743]]}, "notes_on_the_results": {"known_limit": "Where our DFT code holds a lanthanide's 4f shell in the core, it uses pslibrary's PAW files with an added f projector. That projector was set by agreement with VASP, so a repeat in VASP isn't wholly independent. "}, "run_times": ["melt and quench of 2 cells with the learned potential PET-MAD, 64 runs (164 atoms): 3,252 to 5,712 s each on 4 vCPUs (AMD EPYC, Intel Xeon).", "r²SCAN relaxation in VASP, 128 runs (164 atoms): 1,380 to 11,804 s each on 16 vCPUs (AMD EPYC, Intel Xeon).", "HSE06 single point in VASP, 4 runs (164 atoms): 1,364 to 2,276 s each on 16 vCPUs (AMD EPYC)."]}